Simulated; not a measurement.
{"formula": "SrAs3", "space_group": "C2/m", "property": "band gap", "method": {"name": "HSE06, without phonons or spin–orbit coupling, but for the values that name the coupling", "program": "dft", "known_error": "In our tests on 27 semiconductors to which it gave under 1 eV, HSE06 missed the measured gap by 0.2 eV on average."}, "notes": ["HSE06's band edges were sought on its k-mesh, at points where the ground state's bands lie at or near their edges, and where its own levels pointed to a narrower gap. So a place that symmetry doesn't fix is usually taken from those bands, and is only rough.", "The change that spin–orbit coupling makes to the gap is from HSE06 made self-consistent with it.", "Coordinates of k are in the reciprocal axes of the conventional cell.", "The remaining notes are on the crystal's structure and ground state.", "A crystal with this formula and space group has been made, but this one began from another, predicted structure, and needn't have the same arrangement of atoms."], "caution": "The crystal's structure or ground state is in some doubt; see the notes after the results.", "structure": {"cell": {"a": 11.94, "b": 7.803, "c": 8.893, "beta": 102.6}, "sites": [["Sr", "4i", 0.0354, 0, 0.2416], ["Sr", "4i", 0.2931, 0, 0.7297], ["As", "4i", 0.3138, 0, 0.3356], ["As", "4i", 0.4289, 0, 0.1385], ["As", "8j", 0.1041, 0.2517, 0.518], ["As", "8j", 0.1466, 0.2364, 0.9944]], "relaxed_in": "r²SCAN+rVV10", "starting_structure": "a guess, made by putting other elements into another crystal's structure, and relaxing or resizing it with learned potentials"}, "values": {"band_gap_eV": 0.39, "gap_type": "indirect", "valence_top_at": "Γ", "conduction_bottom_at": "near k = (0.98, 0, −0.35)", "least_direct_gap_eV": 0.6, "least_direct_gap_at": "near k = (0.95, 0, −0.31)", "band_gap_with_spin_orbit_eV": 0.39, "least_direct_gap_with_spin_orbit_eV": 0.59}, "ground_state": {"method": "r²SCAN+rVV10", "program": "dft", "energy_above_hull_meV_per_atom": 19, "band_gap_eV": 0.14, "magnetic_order": "none"}, "notes_on_the_results": {"notes": ["The remaining notes are on the crystal's structure and ground state.", "The crystal lies 19 meV per atom above another structure of this formula, one from the Materials Project in space group C2/m too but with its atoms arranged differently."]}, "run_times": {"this_property": ["HSE06 single point with band energies, 6 runs (16 atoms): from 25 s (15 k-points, bands at 7 k-points) to 47 s (36 k-points, bands at 6 k-points) on 16 vCPUs (AMD EPYC), summing to 3.4 min.", "r²SCAN+SOC single point with band energies (16 atoms, 36 k-points, with a search for the band edges over many further k-points): 27 s on 16 vCPUs (AMD EPYC).", "HSE06+SOC single point with band energies, 3 runs (16 atoms, 15 k-points): from 75 s (bands at 4 k-points) to 2.4 min (bands at 10 k-points) on 32 vCPUs (AMD EPYC), summing to 6.1 min.", "r²SCAN single point (16 atoms, 24 k-points): 12 s on 4 vCPUs (AMD EPYC).", "r²SCAN single point (16 atoms, 128 k-points): 13 s on 16 vCPUs (AMD EPYC).", "r²SCAN single point with band energies, 5 runs (16 atoms, 72 k-points): from 9 s (bands at 10 k-points) to 19 s (bands at 86 k-points) on 16 vCPUs (AMD EPYC), summing to 65 s.", "Together these used 4.6 vCPU-hours."]}}